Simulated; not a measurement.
{"formula": "Cu10Sn3", "space_group": "P6_3/m", "property": "electric field gradients and quadrupole couplings", "method": {"name": "r²SCAN", "program": "dft", "known_error": "In our tests on 74 crystals, 83 quadrupole couplings of various elements lay typically 10% from the measured ones, and within 25% four times in five, though small ones can be far off."}, "notes": ["Spin–orbit coupling is left out, which can move the gradients at and beside Sn. In our tests it moved some heavy elements' by next to nothing, and Bi's in Bi₂Se₃ by over half.", "The remaining notes are on the crystal's structure and ground state.", "A measured crystal that otherwise matches it is reported with a distortion to a lower symmetry, which the calculated one lacks.", "r²SCAN puts grey tin, the reference for Sn, about 0.1 eV per atom too far below white tin, the metal (against the real difference in Mehl et al., arXiv:2010.07168). So a metal's formation energy can be about 0.1 eV too high for each Sn atom, as our fit to measured intermetallics also finds, with a wide scatter. That changes its energy above the hull only where elemental Sn is a competing phase."], "caution": "Some of these results are doubtful; see the notes after them.", "values": {"sites": null}, "structure": {"cell": {"a": 7.275, "c": 7.867}, "sites": [["Cu", "2b", 0, 0, 0], ["Cu", "2c", "1/3", "2/3", 0.25], ["Cu", "4f", "1/3", "2/3", 0.5768], ["Cu", "12i", 0.0277, 0.3571, 0.0837], ["Sn", "6h", 0.3173, 0.2948, 0.25]], "relaxed_in": "r²SCAN", "starting_structure": "a measured one from the Crystallography Open Database"}, "ground_state": {"method": "r²SCAN", "program": "dft", "energy_above_hull_meV_per_atom": 31, "magnetic_order": "none"}, "notes_on_the_results": {"notes": ["The gradients are for atoms at rest. Vzz is the tensor's principal value of largest size, in 10²¹ V/m², and η its asymmetry. C_Q is the size of eQVzz/h, for ⁶³Cu, which has spin 3/2 and Q = −220 mb (Stone, IAEA, INDC(NDS)-0833, 2021). A site's number counts its element's sites in the structure's order. None is given as a value, since a gradient at Cu didn't settle.", "At Cu1, Vzz = +3.30 along c and η = 0, so ⁶³Cu has C_Q = 17.5 MHz and its NQR line at 8.77 MHz.", "The gradient at Cu2 didn't settle, since its Vzz of about +0.09 changes by 0.11 on a coarser mesh of k-points.", "At Cu3, Vzz = +1.74 along c (towards a neighbouring Cu) and η = 0, so ⁶³Cu has C_Q = 9.27 MHz and its NQR line at 4.63 MHz.", "At Cu4, Vzz = −0.88 at 70° to its shortest bond (to Cu) and η = 0.83, so ⁶³Cu has C_Q = 4.68 MHz and its NQR line at 2.60 MHz. A coarser mesh of k-points changes it by 10%.", "By Löwdin's projections, Cu1's d orbitals hold 9.81 electrons, and dxy + dx²−y² − (dxz + dyz)/2 − dz² is −0.01, with z along the axis of Vzz; Cu3's d orbitals hold 9.80 electrons, and dxy + dx²−y² − (dxz + dyz)/2 − dz² is −0.01, with z along the axis of Vzz; Cu4's d orbitals hold 9.78 electrons, and dxy + dx²−y² − (dxz + dyz)/2 − dz² is −0.01, with z along the axis of Vzz. These counts move charge from anions to cations, so they compare only between sites with like neighbours, and to about 0.03 electron. A positive imbalance makes Vzz more positive, but uneven p orbitals, which aren't counted, often outweigh it.", "Vzz at other sites: Sn +8.64.", "At another element's site that isn't called unsure, a coarser mesh of k-points may change the gradient by up to a quarter, or by 0.04 × 10²¹ V/m² where it is small.", "The remaining notes are on the crystal's structure and ground state.", "The crystal's relaxation began in space group P6_3 with 26 atoms in the primitive cell, and ended within 0.03 Å of the higher symmetry of space group P6_3/m."]}, "run_times": {"this_property": ["r²SCAN single point with electric field gradients, 2 runs (26 atoms): 25 s (6×6×6 k-mesh) and 28 s (7×7×7 k-mesh) on 16 vCPUs (AMD EPYC).", "r²SCAN single point (26 atoms, 7×7×7 k-mesh): 38 s on 16 vCPUs (AMD EPYC).", "Together these used 24 vCPU-minutes."]}}